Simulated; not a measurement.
{"formula": "Cs2NaNbI6", "space_group": "Fm-3m", "property": "band gap", "method": {"name": "HSE06, without phonons or spin–orbit coupling", "program": "our DFT code", "known_error": "In our one test on a magnet of a 4d or 5d metal HSE06's gap was about 2 eV wider than the measured one, and in 44 magnetic insulators of 3d metals it missed by 0.7 eV on average."}, "notes": ["Whether the gap is direct is judged in the zone of the magnetic cell, which is twice as large as the crystal's primitive cell and folds its bands.", "Spin–orbit coupling, which is left out, may change this gap.", "The remaining notes are on the crystal's structure and ground state.", "r²SCAN+rVV10 can choose the wrong magnetic order, or give one to a crystal that really has none."], "caution": "The crystal's structure or ground state is in some doubt; see the notes after the results.", "structure": {"cell": {"a": 11.831}, "sites": [["Cs", "8c", 0.25, 0.25, 0.25], ["Na", "4a", 0, 0, 0], ["Nb", "4b", 0.5, 0.5, 0.5], ["I", "24e", 0.2592, 0, 0]], "relaxed_in": "r²SCAN+rVV10", "starting_structure": "a calculated one from the Alexandria database"}, "values": {"band_gap_eV": 1.42, "gap_type": "indirect", "least_direct_gap_eV": 1.57, "band_gap_with_spin_orbit_eV": null}, "ground_state": {"method": "r²SCAN+rVV10", "program": "our DFT code", "energy_above_hull_meV_per_atom": 42, "band_gap_eV": 0.45, "band_gap_with_spin_orbit_eV": 0.43, "magnetic_order": "antiferromagnetic", "kind_of_order_is_decided_in_this_method": false}, "repeats": [{"of": "relaxation and ground state", "report": ["Where the record gives no value, any figure that this repeat has for it isn't a value either.", "VASP relaxed Cs₂NaNbI₆ again in r²SCAN+rVV10, from our DFT code's structure but with its own starting spins, with VASP's own PAW files and energies of the elements. Our DFT code's values are in brackets.", "It has space group Fm-3m, with a = 11.841 Å (11.831 Å), and no atom shifted by more than 0.001 Å within the cell.", "Formation energy: −1.237 eV per atom (−1.238).", "Volume: 41.50 Å³ per atom (41.40).", "Gap in HSE06: 1.41 eV (1.42).", "Gap in r²SCAN+rVV10: 0.36 eV (0.45).", "Net moment: 0.00 μB per formula unit (0.00).", "Largest site moment: 1.46 μB (1.45).", "Magnetism: antiferromagnetic, with no net moment. Spins are opposed in 2/3 of the Nb–Nb pairs at 8.37 Å and in none at 11.84 Å. The spins form alternating (100) layers, 5.9 Å apart. The moments within atomic spheres, whose radii are about 0.4 of each atom's shortest bond and so grow with it, are Nb ±1.46 μB. With these spins parallel, the net moment is 2.00 μB per formula unit, which counts the spin outside the spheres too.", "This is the lowest state found from eight collinear starts. On the structure to which parallel spins first relaxed, rougher runs with fewer k-points give the states these energies in meV per Nb, by the share of Nb–Nb pairs that are opposed: this order (2/3 at 8.35 Å), −70; parallel, 0; half at 8.35 Å, +36; no moments, +822. With each relaxed and with the full k-points, this state lies 8.4 meV per Nb below parallel spins. In the list, the states at 0, +36 and +822 are metals.", "The written symmetry leaves electrons in a partly filled degenerate level, which this order's lower symmetry splits. Parallel spins weren't found with the same distortion, so the small difference between the two may hold more than a coupling of the spins, and isn't counted as one.", "This order strains the crystal by up to 0.7%, which is averaged out in the structure above. Before that averaging, Nb has 6 I (4 at 2.84 and 2 at 2.88 Å).", "The list is from before parallel spins gained 71 meV per Nb, so its differences hold much of that gain, and aren't couplings of the spins.", "For the gap, VASP ran HSE06 on a coarse k-mesh. Its gap is corrected by the change in our DFT code's from that mesh to the ground state's, which is +0.13 eV."], "run_times": {"this_calculation": ["The learned potential PET-OMat, finite-difference Hessian to precondition DFT's relaxation, 6 runs: from 6 s to 13 s (both of those: 10 atoms) on 4 vCPUs (AMD EPYC), summing to 64 s.", "Our DFT code, HSE06 single point with band energies (20 atoms, 1 k-point, bands at 3 k-points, spin-polarised): 21 s on 16 vCPUs (Intel Xeon)."]}}], "notes_on_the_results": {"notes": ["HSE06 with spin–orbit coupling isn't set up here for magnets. The change that the coupling makes in r²SCAN+rVV10 would leave a gap of 1.40 eV, but what it does to this partly filled shell there needn't hold in HSE06.", "The remaining notes are on the crystal's structure and ground state.", "The magnetic order is undecided, since the lowest states are too close to rank with confidence.", "A distortion to a lower symmetry shifts atoms by up to 0.01 Å, which is averaged out in the structure that is given."]}, "run_times": {"this_property": ["Our DFT code, HSE06 single point with band energies (20 atoms, 8 k-points, bands at 6 k-points, spin-polarised): 2.4 min on 32 vCPUs (Intel Xeon)."]}}